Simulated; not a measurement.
{"formula": "Bi2(SO4)3", "space_group": "C2/c", "property": "spin–orbit splittings at the band edges", "method": {"name": "r²SCAN with spin–orbit coupling", "program": "dft", "known_error": "In our tests on 11 semiconductors with no atom heavier than tellurium, r²SCAN's split-off energies were typically 5% under the measured ones (in Carrier and Wei, arXiv:cond-mat/0403409), while its gaps are usually too narrow, and its spin splittings have had only one test against measurement (Sakano et al., arXiv:1205.3005)."}, "notes": ["The bands, and so the gap, were made self-consistent with spin–orbit coupling, with no atom moved.", "The crystal has an inversion, which with time reversal keeps every level twofold, so no band's spins are split.", "Coordinates of k are in the reciprocal axes of the conventional cell.", "The remaining notes are on the crystal's structure and ground state.", "A crystal with this formula and space group has been made, but this one began from another, predicted structure, and needn't have the same arrangement of atoms.", "With spin–orbit coupling a gap in r²SCAN is usually too narrow, so it needn't be nearer the real one than the gap without."], "values": {"r²SCAN_gap_without_the_coupling_eV": 4.69, "r²SCAN_gap_with_the_coupling_eV": 3.61, "valence_top_at": "zone-boundary point k = (1, 0, 0)", "conduction_bottom_at": "near k = (0.07, 0.01, −0.12)", "valence_spin_splitting_meV": 0, "valence_spin_splitting_coefficient_α_eV_Å": 0, "conduction_spin_splitting_meV": 0, "conduction_spin_splitting_coefficient_α_eV_Å": 0}, "structure": {"cell": {"a": 15.948, "b": 9.319, "c": 9.717, "beta": 125.91}, "sites": [["Bi", "8f", 0.1099, 0.2507, 0.068], ["S", "4e", 0, 0.0256, 0.25], ["S", "8f", 0.1327, 0.398, 0.7518], ["O", "8f", 0.0538, 0.1154, 0.2004], ["O", "8f", 0.0591, 0.2809, 0.6425], ["O", "8f", 0.0796, 0.0635, 0.8957], ["O", "8f", 0.0833, 0.4614, 0.1845], ["O", "8f", 0.16, 0.3805, 0.9258], ["O", "8f", 0.2261, 0.3844, 0.7567]], "relaxed_in": "r²SCAN", "starting_structure": "a calculated one from the Alexandria database"}, "ground_state": {"method": "r²SCAN", "program": "dft", "energy_above_hull_meV_per_atom": 32, "magnetic_order": "none"}, "notes_on_the_results": {"notes": ["Without the coupling, neither edge is a threefold level that lies clear of the other bands, so no split-off energy is given.", "The remaining notes are on the crystal's structure and ground state.", "The crystal lies 32 meV per atom above another structure of this formula, one from the Materials Project in space group C2/c too but with its atoms arranged differently.", "Without spin–orbit coupling, a wide gap in r²SCAN of an oxide of Bi is typically within about 10% of the measured edge of absorption."]}, "run_times": {"this_property": ["r²SCAN+SOC single point with band energies (34 atoms, 16 k-points, with a search for the band edges over many further k-points): 36 s on 16 vCPUs (AMD EPYC)."]}}